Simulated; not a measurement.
{"formula": "Sc2Ir", "space_group": "Pnma", "property": "optical response and colour of a metal", "method": {"name": "r²SCAN", "program": "dft", "known_error": "In our tests on 21 metals, its reflectance near 633 nm missed the measured one by 4 percentage points in the median, but by 19 to 28 in copper, TiN and AuAl₂, and in an earlier test by 38 in VN."}, "notes": ["The spectrum is that of independent particles, without local fields or spin–orbit coupling. The free electrons' damping isn't calculated, but taken as 0.1 eV. The transitions between bands are smeared by 0.1 eV, and their lifetimes, which would smooth peaks and dips, are left out.", "A reflectance is a flat surface's at normal incidence, and the colour is that of its mirror reflection in daylight. They and ε are means over polarisations. The film is free-standing and has that mean ε, and the sunlight is AM1.5G. The sphere is far smaller than the wavelength, and a value for a range is a mean over photon energy. The dip is the lowest clear local minimum from 390 to 750 nm, and its place is only rough.", "The lowest plasmon is taken as the first energy at which ε₁ rises through zero with an ε₂ under 2, or under 5 if that zero is sharp. The strongest peak of energy loss can lie far higher. Over 8 eV ε₁ often grazes zero, so the plasmon can be many eV wide, and another zero could have counted. Its energy hasn't been tested against measurement."], "structure": {"cell": {"a": 6.796, "b": 4.197, "c": 8.39}, "sites": [["Sc", "4c", 0.0097, 0.25, 0.1629], ["Sc", "4c", 0.1454, 0.25, 0.5751], ["Ir", "4c", 0.2446, 0.25, 0.8987]], "relaxed_in": "r²SCAN", "starting_structure": "a calculated one from the Alexandria database"}, "values": {"unscreened_plasma_energy_of_free_electrons_eV": 2.33, "least_unscreened_plasma_energy_over_polarisations_eV": 2.12, "polarisation_of_plasmon_and_onset": "along b", "lowest_plasmon_eV": 12.44, "interband_onset_eV": null, "reflectance_percent": {"450 nm": 45, "550 nm": 44, "633 nm": 49, "650 nm": 50}, "permittivity_at_633_nm": {"ε1": 2.2, "ε2": 18}, "dip_in_reflectance": {"wavelength_nm": 540, "reflectance_percent": 44}, "interband_ε2": {"0.5 eV": 51, "0.75 eV": 35, "1 eV": 27, "1.25 eV": 21, "1.5 eV": 24, "2 eV": 17, "3 eV": 14, "5 eV": 9.6}, "colour_CIELAB": {"L*": 73, "a*": 3, "b*": 0, "C*": 3}, "sunlight_absorbed_by_an_opaque_piece_percent": 48, "daylight_through_a_10_nm_film_percent": 29, "width_of_hyperbolic_range_eV": 0.0, "absorption_of_a_small_sphere_in_water_um2_per_um3": {"400 to 700 nm": 14, "700 to 1350 nm": 5.5}, "mean_interband_ε2_from_800_to_2500_nm": 29}, "ground_state": {"method": "r²SCAN", "program": "dft", "energy_above_hull_meV_per_atom": 25, "magnetic_order": "none"}, "notes_on_the_results": {"notes": ["The free electrons' plasma energy is 2.33 eV (2.1 along a, 2.5 along b and 2.3 along c). The plasmon is given for light polarised along b, where the crystal conducts best. That polarisation's ε₁ first rises through zero at 0.95 eV, but with an ε₂ of 29 that is too damped to count as a plasmon. The lowest zero that is sharp, or has little loss, is the plasmon at 12.44 eV.", "For light polarised along b, the ε₂ of the transitions between bands is already over 1 at 0.3 eV, the lowest energy that is looked at, so no onset is given. A clear window, in which it stays under 1 just above the plasmon, is looked for only where the plasmon lies under 5 eV.", "At 633 nm, depending on the polarisation, it reflects 52% along a, 52% along b and 44% along c, a contrast of 8 points.", "The absorption of a small sphere of it in water has no strong, clear peak between 0.5 and 5 eV, but rises to 55 μm² per μm³ by 5 eV. The sphere's plasmon needs ε₁ near −3.5 and a small ε₂.", "From 0.51 eV to 1.09 eV, ε₁ is negative for one polarisation and positive for another, and that is the widest of several such stretches. But to count as hyperbolic it has to be larger in size than ε₂ in both, and no such range is 0.05 eV wide. Within that stretch it comes nearest at 1.00 eV, where ε is −3.4 + 30i along a, 0.73 + 28i along b and 5.2 + 25i along c."]}, "run_times": {"this_property": ["r²SCAN single point with independent-particle optics (12 atoms, 270 k-points, 135-point k-mesh for the optics, 209 bands, k·p interpolation between the k-points): 2.9 min on 4 vCPUs (Intel Xeon)."]}}